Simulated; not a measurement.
{"formula": "IrSb2", "space_group": "P2_1/c", "property": "infrared spectrum", "method": {"name": "r²SCAN, from the harmonic vibrations at Γ and the Born charges", "program": "our DFT code", "known_error": "In our tests of r²SCAN on 200 measured infrared and Raman lines of 41 crystals, half of the frequencies were within 1.6% and nine in ten within 7%, soft ones worst, but no intensity was compared with a measurement."}, "notes": ["By symmetry, the optical modes are 9Ag + 9Bg, seen in Raman spectra alone; and 8Au + 7Bu, seen in infrared spectra alone.", "Only a few kinds of bond are examined in naming a mode's motion, so it may also stretch others.", "The lines are at their harmonic, transverse frequencies. Stability away from Γ wasn't calculated. Intensities are areas, averaged over directions and for a mole of the formula as it's written. A relative one has the largest as 100, and is null where symmetry forbids the line. Brackets give the direction of the field that is absorbed. Only the main shares of the kinetic energy are given.", "The values leave out spin–orbit coupling."], "caution": "The crystal's structure or ground state is in some doubt; see the notes after the results.", "values": {"infrared_active_lines": 15, "strongest_line_cm-1": 172, "its_intensity_km_per_mol": 244, "total_intensity_km_per_mol": 926, "highest_polar_longitudinal_frequency_cm-1": 234, "lines": [{"frequency_cm-1": 74, "symmetry": "Ag", "relative_intensity": null, "raman_active": true, "kinetic_energy": "Sb 72%, Ir 28%"}, {"frequency_cm-1": 75, "symmetry": "Bg", "relative_intensity": null, "raman_active": true, "kinetic_energy": "Sb 69%, Ir 31%"}, {"frequency_cm-1": 93, "symmetry": "Bg", "relative_intensity": null, "raman_active": true, "kinetic_energy": "Ir 51%, Sb 49%"}, {"frequency_cm-1": 97, "symmetry": "Au (∥ b)", "relative_intensity": 0, "raman_active": false, "kinetic_energy": "Ir 51%, Sb 49%"}, {"frequency_cm-1": 97, "symmetry": "Ag", "relative_intensity": null, "raman_active": true, "kinetic_energy": "Ir 50%, Sb 50%"}, {"frequency_cm-1": 104, "symmetry": "Au (∥ b)", "relative_intensity": 19, "raman_active": false, "kinetic_energy": "Sb 68%, Ir 32%"}, {"frequency_cm-1": 127, "symmetry": "Ag", "relative_intensity": null, "raman_active": true, "kinetic_energy": "Sb 90%"}, {"frequency_cm-1": 129, "symmetry": "Bu (⊥ b)", "relative_intensity": 22, "raman_active": false, "kinetic_energy": "Sb 56%, Ir 44%"}, {"frequency_cm-1": 132, "symmetry": "Bg", "relative_intensity": null, "raman_active": true, "kinetic_energy": "Sb 65%, Ir 35%"}, {"frequency_cm-1": 134, "symmetry": "Ag", "relative_intensity": null, "raman_active": true, "kinetic_energy": "Ir 54%, Sb 46%"}, {"frequency_cm-1": 136, "symmetry": "Bg", "relative_intensity": null, "raman_active": true, "kinetic_energy": "Sb 75%, Ir 25%"}, {"frequency_cm-1": 141, "symmetry": "Au (∥ b)", "relative_intensity": 9, "raman_active": false, "kinetic_energy": "Ir 51%, Sb 49%"}, {"frequency_cm-1": 151, "symmetry": "Bu (⊥ b)", "relative_intensity": 36, "raman_active": false, "kinetic_energy": "Ir 73%, Sb 27%", "motion": "stretches Ir–Sb"}, {"frequency_cm-1": 153, "symmetry": "Ag", "relative_intensity": null, "raman_active": true, "kinetic_energy": "Ir 78%, Sb 22%"}, {"frequency_cm-1": 158, "symmetry": "Bg", "relative_intensity": null, "raman_active": true, "kinetic_energy": "Ir 80%, Sb 20%"}, {"frequency_cm-1": 160, "symmetry": "Au (∥ b)", "relative_intensity": 7, "raman_active": false, "kinetic_energy": "Sb 52%, Ir 48%", "motion": "stretches Ir–Sb"}, {"frequency_cm-1": 163, "symmetry": "Bu (⊥ b)", "relative_intensity": 4, "raman_active": false, "kinetic_energy": "Sb 94%", "motion": "stretches Ir–Sb"}, {"frequency_cm-1": 169, "symmetry": "Au (∥ b)", "relative_intensity": 19, "raman_active": false, "kinetic_energy": "Sb 70%, Ir 30%", "motion": "stretches Ir–Sb"}, {"frequency_cm-1": 172, "symmetry": "Bu (⊥ b)", "relative_intensity": 100, "raman_active": false, "kinetic_energy": "Sb 60%, Ir 40%", "motion": "stretches Ir–Sb"}, {"frequency_cm-1": 172, "symmetry": "Ag", "relative_intensity": null, "raman_active": true, "kinetic_energy": "Sb 94%", "motion": "stretches Ir–Sb"}, {"frequency_cm-1": 180, "symmetry": "Bu (⊥ b)", "relative_intensity": 46, "raman_active": false, "kinetic_energy": "Sb 75%, Ir 25%", "motion": "stretches Ir–Sb"}, {"frequency_cm-1": 182, "symmetry": "Bg", "relative_intensity": null, "raman_active": true, "kinetic_energy": "Sb 60%, Ir 40%", "motion": "stretches Ir–Sb"}, {"frequency_cm-1": 185, "symmetry": "Ag", "relative_intensity": null, "raman_active": true, "kinetic_energy": "Sb 62%, Ir 38%", "motion": "stretches Ir–Sb"}, {"frequency_cm-1": 185, "symmetry": "Au (∥ b)", "relative_intensity": 10, "raman_active": false, "kinetic_energy": "Sb 90%", "motion": "stretches Ir–Sb"}, {"frequency_cm-1": 187, "symmetry": "Bu (⊥ b)", "relative_intensity": 8, "raman_active": false, "kinetic_energy": "Sb 97%"}, {"frequency_cm-1": 187, "symmetry": "Ag", "relative_intensity": null, "raman_active": true, "kinetic_energy": "Sb 93%"}, {"frequency_cm-1": 188, "symmetry": "Au (∥ b)", "relative_intensity": 9, "raman_active": false, "kinetic_energy": "Sb 93%"}, {"frequency_cm-1": 194, "symmetry": "Bg", "relative_intensity": null, "raman_active": true, "kinetic_energy": "Sb 71%, Ir 29%", "motion": "stretches Ir–Sb"}, {"frequency_cm-1": 204, "symmetry": "Bg", "relative_intensity": null, "raman_active": true, "kinetic_energy": "Sb 99%"}, {"frequency_cm-1": 213, "symmetry": "Ag", "relative_intensity": null, "raman_active": true, "kinetic_energy": "Sb 71%, Ir 29%", "motion": "stretches Ir–Sb"}, {"frequency_cm-1": 221, "symmetry": "Bu (⊥ b)", "relative_intensity": 51, "raman_active": false, "kinetic_energy": "Sb 78%, Ir 22%", "motion": "stretches Ir–Sb"}, {"frequency_cm-1": 223, "symmetry": "Au (∥ b)", "relative_intensity": 37, "raman_active": false, "kinetic_energy": "Sb 72%, Ir 28%", "motion": "stretches Ir–Sb"}, {"frequency_cm-1": 233, "symmetry": "Bg", "relative_intensity": null, "raman_active": true, "kinetic_energy": "Sb 93%", "motion": "stretches Ir–Sb"}]}, "structure": {"cell": {"a": 6.647, "b": 6.594, "c": 6.746, "beta": 114.76}, "sites": [["Ir", "4e", 0.2287, 0.0007, 0.21], ["Sb", "4e", 0.1555, 0.6372, 0.3225], ["Sb", "4e", 0.3505, 0.1338, 0.6223]], "relaxed_in": "r²SCAN", "starting_structure": "a calculated one from the Materials Project"}, "ground_state": {"method": "r²SCAN", "program": "our DFT code", "energy_above_hull_meV_per_atom": 0, "magnetic_order": "none"}, "notes_on_the_results": {"notes": ["The Born charges, as means over directions and each element's atoms, are −5.78 for Ir and 2.89 for Sb. A line's dipole needn't follow from the mean Born charges, since their principal values run from 2.12 to 3.37 for Sb.", "The remaining notes are on the crystal's structure and ground state.", "An estimate puts this formula's other structure higher. It rests on a stored DFT result in ABINIT's r²SCAN, shifted by a fit to the scale of our DFT code's r²SCAN. Only the shift depends on a structure that a learned potential relaxed.", "Without spin–orbit coupling, a narrow gap in r²SCAN of a compound of Sb, Te, Hg or Tl can be too wide as well as too narrow."]}, "run_times": {"this_property": ["Our DFT code, r²SCAN DFPT Γ-point phonons, permittivity and Born charges with their ground state (12 atoms, 96 k-points, 288-point k-mesh for the density and further k-points of its own for the field's response): 4.4 min on 16 vCPUs (AMD EPYC)."]}}